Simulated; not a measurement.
{"formula": "Mn5Si", "space_group": "P4/mmm", "property": "relaxed structure and formation energy", "method": {"name": "r²SCAN", "program": "dft", "known_error": "On magnetic metals in our tests, it missed measured formation enthalpies by 0.08 eV per atom and volumes by 2% on average. Its competing phases and elements may have used any of our builds. Put on one zero, their energies agreed within 0.13 meV per atom in nine of ten, but about one magnetic run in fifty ended in another state."}, "notes": ["The hull is built from a list of measured and predicted phases of these elements, in the same method. Most of those were relaxed by a learned potential and then loosely by DFT, which in a few left the potential's cell as it was.", "In our tests the cohesive energies of 22 transition metals missed by 0.4 eV per atom on average, and a compound carries its elements' errors in proportion.", "The states at the Fermi level are averaged over about 0.1 eV.", "A label such as Mn1 counts that element's sites, in the structure's order.", "The formation energy is relative to antiferromagnetic δ-Mn (lower in r²SCAN than its usual form) and diamond Si.", "r²SCAN can give a metal moments that are too large, or that the real one lacks, and can choose the wrong order.", "r²SCAN's large moments on Mn made several metals' volumes over 5% too large in our tests."], "caution": "Some of these results are doubtful; see the notes after them.", "values": {"formation_energy_eV_per_atom": -0.083, "energy_above_hull_meV_per_atom": 106, "cohesive_energy_eV_per_atom": 3.55, "band_gap_eV": 0.0, "states_at_fermi_level_per_eV_per_atom": 0.56, "unenhanced_sommerfeld_coefficient_mJ_per_K2_per_mol_of_atoms": 1.32, "density_g_per_cm3": 6.43, "volume_Å3_per_atom": 13.03, "magnetic_order": "antiferromagnetic", "kind_of_order_is_decided_in_this_method": false, "net_moment_μB_per_formula_unit": 0.0, "dimensions_of_bonding": 3, "is_polar": false, "nearest_neighbours_Å": {"Mn–Si": 2.47, "Mn–Mn": 2.67}, "neighbours": {"Mn1": "12 Mn (4 at 2.69 and 8 at 2.73 Å) [cuboctahedron]", "Mn2": "4 Si at 2.47 Å and 8 Mn (4 at 2.67 and 4 at 2.69 Å) [cuboctahedron]", "Mn3": "12 Mn (4 at 2.67, 4 at 2.69 and 4 at 2.73 Å) [cuboctahedron]", "Si": "8 Mn at 2.47 Å and 4 Si at 2.69 Å [cuboctahedron]"}, "lowest_mixture_of_other_formulas": [{"formula": "Mn3Si", "space_group": "I4/mmm", "share_of_atoms": 0.667, "formation_energy_eV_per_atom": -0.283, "structure_is_from": "our own calculations"}, {"formula": "Mn", "share_of_atoms": 0.333}], "energy_above_that_mixture_meV_per_atom": 106}, "structure": {"cell": {"a": 2.691, "c": 10.801}, "sites": [["Mn", "1a", 0, 0, 0], ["Mn", "2g", 0, 0, 0.3541], ["Mn", "2h", 0.5, 0.5, 0.1806], ["Si", "1d", 0.5, 0.5, 0.5]], "relaxed_in": "r²SCAN", "before_relaxation": {"source": "a calculated one from the Alexandria database", "space_group": "P4/mmm", "cell": {"a": 2.623, "c": 9.857}, "sites": [["Mn", "1a", 0, 0, 0], ["Mn", "2g", 0, 0, 0.3422], ["Mn", "2h", 0.5, 0.5, 0.1781], ["Si", "1d", 0.5, 0.5, 0.5]]}}, "notes_on_the_results": {"notes": ["DFT reaches this structure both by itself and after a learned potential has taken the relaxation's first steps. No distortion of lower symmetry was looked for, except any that an order of spins or orbitals brings, so the crystal may be unstable against one.", "Another structure of this formula, one from Alexandria in space group Amm2, lies 62 meV per atom below the crystal. That structure has a formation energy of −0.145 eV per atom and 13.2 Å³ per atom, and is listed with 6 atoms in its primitive cell. On its own mesh of k-points, that structure's gap is zero in r²SCAN.", "The magnetic order is undecided, since the lowest states are too close to rank with confidence."]}, "run_times": {"relaxation_and_ground_state": ["The learned potential PET-OMat, first guess at the structure, which DFT may not use (6 atoms): 11 s on 4 vCPUs (AMD EPYC).", "r²SCAN single point, 40 runs (spin-polarised): from 6 s (6 atoms, 392 k-points, light settings) to 25 s (6 atoms, 1,352 k-points) on 4 vCPUs (AMD EPYC), summing to 7.2 min.", "r²SCAN single point, 5 runs (12 atoms, spin-polarised): from 7 s (200 k-points, light settings) to 11 s (676 k-points) on 16 vCPUs, summing to 45 s.", "r²SCAN relaxation, 8 runs (spin-polarised): from 9 s (6 atoms, 1,176 k-points, 4 steps) to 19 s (12 atoms, 256 k-points, 8 steps) on 16 vCPUs, summing to 1.9 min.", "r²SCAN relaxation, 2 runs (6 atoms, spin-polarised): 8 s (196 k-points, 4 steps) and 13 s (200 k-points, 7 steps) on 4 vCPUs (AMD EPYC).", "r²SCAN single point, 3 runs (6 atoms, spin-polarised): from 83 s (144 k-points) to 2.3 min (484 k-points, light settings) on 4 vCPUs (AMD EPYC), summing to 5.5 min.", "r²SCAN single point with band energies (12 atoms, 676 k-points, bands at 155 k-points, spin-polarised): 24 s on 16 vCPUs (Intel Xeon).", "Together these used 1.7 vCPU-hours."]}}